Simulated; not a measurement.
{"formula": "Ca2MgRuO6", "space_group": "P2_1/c", "property": "dielectric response", "method": {"name": "PBEsol+U (U = 3.5 eV on Ru) perturbation theory, at 0 K", "program": "dft", "known_error": "In our tests of PBEsol on magnetic insulators, nearly all with a U, the electronic permittivity was typically 17% above the measured one (17 crystals, whose mean errors ran from 5 to 40%), and the static one typically 15% off, mostly too high, and at worst by about 43% (19, many measured at room temperature), but no tested crystal had a moment on a 4d or 5d metal."}, "notes": ["HSE06, or a U, can also open a gap in a crystal that is really a metal, and an insulator's response then doesn't apply to it.", "The remaining notes are on the crystal's structure and ground state.", "Without a U, r²SCAN can turn an insulating oxide or halide with moments into a metal.", "r²SCAN can give a metal moments that are too large, or that the real one lacks, and can choose the wrong order."], "caution": "Some of these results are doubtful; see the notes after them.", "structure": {"cell": {"a": 5.368, "b": 5.527, "c": 9.341, "beta": 125.1}, "sites": [["Ca", "4e", 0.2609, 0.0545, 0.7483], ["Mg", "2a", 0, 0, 0], ["Ru", "2d", 0.5, 0, 0.5], ["O", "4e", 0.1716, 0.0244, 0.2586], ["O", "4e", 0.2563, 0.6962, 0.0446], ["O", "4e", 0.3559, 0.2148, 0.0472]], "relaxed_in": "r²SCAN", "starting_structure": "a calculated one from the Alexandria database"}, "values": {"static_permittivity": null, "electronic_permittivity": null, "ionic_permittivity": null, "refractive_index": null, "principal_refractive_indices": null, "birefringence": null, "reflectance_below_the_gap": null, "electronic_polarisability_Å3_per_formula_unit": null, "static_permittivity_tensor": null, "electronic_permittivity_tensor": null, "born_charges_e": null, "infrared_active_frequencies_cm-1": null, "permittivity_that_each_adds": null, "other_optical_frequencies_cm-1": null, "highest_polar_longitudinal_frequency_cm-1": null}, "ground_state": {"method": "r²SCAN", "program": "dft", "energy_above_hull_meV_per_atom": 0, "magnetic_order": "ferromagnetic"}, "notes_on_the_results": {"notes": ["No permittivity is given. In r²SCAN the gap is under 0.3 eV, so the crystal was relaxed again in PBEsol+U, with a U of 3.5 eV on Ru. These results are for that crystal, and the structure that is given is the one from which it began. The new cell is 0.8% smaller. In PBEsol+U the crystal has no gap, so it screens a steady field completely.", "The crystal has no gap in r²SCAN, and a separate run found one of 0.78 eV in HSE06.", "The remaining notes are on the crystal's structure and ground state.", "The ground state leaves out spin–orbit coupling, which is strong on Ru, and can change or remove the moments, and with them the order and any gap."]}, "run_times": {"this_property": ["PBEsol+U single point, 12 runs (20 atoms, spin-polarised): from 13 s (24 k-points, light settings) to 25 s (36 k-points) on 4 vCPUs (Intel Xeon), summing to 3.8 min.", "PBEsol+U single point (20 atoms, 392 k-points, spin-polarised): 78 s on 16 vCPUs (Intel Xeon).", "PBEsol+U search for the lowest filling of the orbitals, 2 runs (20 atoms, 12 k-points, spin-polarised, light settings): 13 s to 2.1 min each on 4 vCPUs (Intel Xeon).", "PBEsol+U relaxation (20 atoms, 200 k-points, spin-polarised, 5 steps): 42 s on 16 vCPUs (Intel Xeon).", "PBEsol+U single point with band energies, 2 runs (20 atoms, 392 k-points, spin-polarised): 38 s (bands at 16 k-points) and 66 s (bands at 260 k-points) on 16 vCPUs (Intel Xeon).", "Together these used 84 vCPU-minutes."]}}